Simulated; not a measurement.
{"series": "Pb through openings in monolayer 1H-MoSe₂", "what_changes": "the opening", "about": "These values are gathered from the members' own records, and the series may have further members that aren't given here. A pair of members is compared in the methods that have both. The methods disagree on it if two put it in opposite orders, each by more than any stated margin, and it's otherwise too close to tell if one is within that margin. Signs are counted likewise. A percentage is null where the mean size is within the margin. Agreement between methods doesn't show that they're right.", "quantities": [{"quantity": "the barrier for one neutral atom to pass through, from where it lands on the upper face (0 where it falls into the opening; a low one can hide a deep trap, as it leaves out the energy to get away), in eV", "methods_and_checks": ["Plane-wave PAW DFT in our DFT code, on a neutral, free-standing sheet. r²SCAN+rVV10 (in TaS₂ and NbS₂, rev-vdW-DF2) relaxed the minima and paths, which the learned potential PET-MAD-S 1.6 proposed, and the other functionals are single points at its structures. The barriers are unchecked, as we found no measured one for a metal's passage through a known opening. Against related measurements, mostly on supported sheets or bulk crystals, r²SCAN+rVV10 missed two of our marks. Taking a top under the free atom's energy plus 0.3 eV as passable, it gave 4 of 5 reported outcomes (3 of them inferred with DFT's help), but not the only one that was blocked, Au at bilayer silica. For K on graphene it gave a binding 46% (0.46 eV) stronger, and a height just over 7% lower, than those on graphite, against marks of 25% and 7%. It met our marks on 6 bond lengths in graphene's holes (1.2% off on average; 4 are EXAFS fits of N-doped carbon powders) and on adatoms' sites and magnetism (5 of 6 right, but not Co's site). The search can miss a lower path or minimum. A second one, with other random starts and twice the effort, moved 5 of 58 random cases' barriers by over 0.1 eV: one down by 0.4 eV (53%), and four up by 8 to 14%. Another learned potential led DFT to a barrier over 0.1 eV lower in 2 of 27 (by 4 to 5%), and to such a deeper minimum in 1 of 28 (by 7% of its binding). Cells about twice as large moved 10 barriers by 0.05 eV on average (1.5% of their mean, but 45% of the smallest), and their binding energies by up to 7%, though the cases that depend most on the k-mesh weren't among them. In 4 cases VASP, on the same structures, differed by up to 0.02 eV in the barrier (at most 8%) and up to 0.13 eV in the binding energy (29% of that one)."], "members": [{"member": "O in place of one Se of the upper face", "note": "In r²SCAN+rVV10 the cell's moment is 2 μB at the upper landing and 0 at the top, so the barrier assumes that the spin changes freely on the way.", "r²SCAN+rVV10": 5.27, "HSE06+rVV10": 4.67, "rev-vdW-DF2": 5.12, "RPBE": 5.25}, {"member": "no defect", "note": "In r²SCAN+rVV10 the cell's moment is 2 μB at the upper landing and 0 at the top, so the barrier assumes that the spin changes freely on the way.", "r²SCAN+rVV10": 5.53, "HSE06+rVV10": 4.88, "rev-vdW-DF2": 5.38, "RPBE": 5.87}, {"member": "one Mo vacancy", "note": "A trap lies on the path, out of which the atom has to climb about 1.5 eV in r²SCAN+rVV10, more than the barrier from above. In r²SCAN+rVV10 the opening holds the atom 2.8 eV more tightly than the perfect sheet does, so getting away costs more than passing.", "r²SCAN+rVV10": 0.99, "HSE06+rVV10": 0.75, "rev-vdW-DF2": 0.92, "RPBE": 1.13}, {"member": "one Se vacancy in the upper face", "r²SCAN+rVV10": 6.55, "HSE06+rVV10": 6.38, "rev-vdW-DF2": 6.37, "RPBE": 6.39}, {"member": "a vacancy of one Mo and three of its Se neighbours (cut from the upper face)", "note": "In r²SCAN+rVV10 the cell's moment is 2 μB at the upper landing and 0 at the top, so the barrier assumes that the spin changes freely on the way. In r²SCAN+rVV10 the opening holds the atom 2.1 eV more tightly than the perfect sheet does, so getting away costs more than passing.", "r²SCAN+rVV10": 1.15, "HSE06+rVV10": 1.09, "rev-vdW-DF2": 0.97, "RPBE": 0.95}, {"member": "two neighbouring empty Se columns", "note": "In r²SCAN+rVV10 the opening holds the atom 2.6 eV more tightly than the perfect sheet does, so getting away costs more than passing.", "r²SCAN+rVV10": 1.94, "HSE06+rVV10": 1.37, "rev-vdW-DF2": 1.93, "RPBE": 2.3}, {"member": "a vacancy of one Mo and all its six Se neighbours", "note": "From above the atom relaxes as far as it does from below, so no barrier was found on the way in. What holds it back is the depth of its minimum. In r²SCAN+rVV10 the opening holds the atom 5.2 eV more tightly than the perfect sheet does, so getting away costs more than passing. ", "r²SCAN+rVV10": 0.0}], "agreement": {"margin": 0.1, "all methods": {"on_each_member's_sign": {"agree": 6, "disagree": 0}, "on_each_pair's_order": {"agree": 14, "disagree": 1}}, "HSE06+rVV10 against r²SCAN+rVV10": {"on_each_member's_sign": {"agree": 6, "disagree": 0}, "on_each_pair's_order": {"agree": 15, "disagree": 0}, "mean_difference": -0.382, "mean_absolute_difference_as_percent_of_the_mean_size": 10.7, "mean_absolute_difference_in_changes_between_members_as_percent_of_their_mean_size": 10.3}, "rev-vdW-DF2 against r²SCAN+rVV10": {"on_each_member's_sign": {"agree": 6, "disagree": 0}, "on_each_pair's_order": {"agree": 14, "disagree": 0, "too_close_to_tell": 1}, "mean_difference": -0.123, "mean_absolute_difference_as_percent_of_the_mean_size": 3.5, "mean_absolute_difference_in_changes_between_members_as_percent_of_their_mean_size": 2.7}, "RPBE against r²SCAN+rVV10": {"on_each_member's_sign": {"agree": 6, "disagree": 0}, "on_each_pair's_order": {"agree": 14, "disagree": 1}, "mean_difference": 0.0767, "mean_absolute_difference_as_percent_of_the_mean_size": 5.7, "mean_absolute_difference_in_changes_between_members_as_percent_of_their_mean_size": 10.1}}}, {"quantity": "the atom's binding energy in the deepest minimum that was found at the opening with the sheet's atoms in their places, from the free atom (positive where it binds), in eV", "methods_and_checks": ["Plane-wave PAW DFT in our DFT code, on a neutral, free-standing sheet. r²SCAN+rVV10 (in TaS₂ and NbS₂, rev-vdW-DF2) relaxed the minima and paths, which the learned potential PET-MAD-S 1.6 proposed, and the other functionals are single points at its structures. The barriers are unchecked, as we found no measured one for a metal's passage through a known opening. Against related measurements, mostly on supported sheets or bulk crystals, r²SCAN+rVV10 missed two of our marks. Taking a top under the free atom's energy plus 0.3 eV as passable, it gave 4 of 5 reported outcomes (3 of them inferred with DFT's help), but not the only one that was blocked, Au at bilayer silica. For K on graphene it gave a binding 46% (0.46 eV) stronger, and a height just over 7% lower, than those on graphite, against marks of 25% and 7%. It met our marks on 6 bond lengths in graphene's holes (1.2% off on average; 4 are EXAFS fits of N-doped carbon powders) and on adatoms' sites and magnetism (5 of 6 right, but not Co's site). The search can miss a lower path or minimum. A second one, with other random starts and twice the effort, moved 5 of 58 random cases' barriers by over 0.1 eV: one down by 0.4 eV (53%), and four up by 8 to 14%. Another learned potential led DFT to a barrier over 0.1 eV lower in 2 of 27 (by 4 to 5%), and to such a deeper minimum in 1 of 28 (by 7% of its binding). Cells about twice as large moved 10 barriers by 0.05 eV on average (1.5% of their mean, but 45% of the smallest), and their binding energies by up to 7%, though the cases that depend most on the k-mesh weren't among them. In 4 cases VASP, on the same structures, differed by up to 0.02 eV in the barrier (at most 8%) and up to 0.13 eV in the binding energy (29% of that one)."], "members": [{"member": "O in place of one Se of the upper face", "r²SCAN+rVV10": 1.36, "HSE06+rVV10": 1.37, "rev-vdW-DF2": 1.39, "RPBE": 0.6}, {"member": "no defect", "r²SCAN+rVV10": 1.05, "HSE06+rVV10": 1.07, "rev-vdW-DF2": 1.08, "RPBE": 0.55}, {"member": "one Mo vacancy", "r²SCAN+rVV10": 3.87, "HSE06+rVV10": 4.58, "rev-vdW-DF2": 3.65, "RPBE": 2.6}, {"member": "one Se vacancy in the upper face", "r²SCAN+rVV10": 3.43, "HSE06+rVV10": 3.85, "rev-vdW-DF2": 3.28, "RPBE": 2.41}, {"member": "two Se vacancies, one in each face and as close as they can be", "r²SCAN+rVV10": 3.0, "HSE06+rVV10": 3.35, "rev-vdW-DF2": 2.98, "RPBE": 2.1}, {"member": "a vacancy of one Mo and three of its Se neighbours (cut from the upper face)", "r²SCAN+rVV10": 3.12, "HSE06+rVV10": 3.43, "rev-vdW-DF2": 3.03, "RPBE": 2.21}, {"member": "two neighbouring empty Se columns", "r²SCAN+rVV10": 3.62, "HSE06+rVV10": 3.86, "rev-vdW-DF2": 3.68, "RPBE": 2.77}, {"member": "a vacancy of one Mo and all its six Se neighbours", "r²SCAN+rVV10": 6.25, "HSE06+rVV10": 6.31, "rev-vdW-DF2": 6.25, "RPBE": 5.45}], "agreement": {"margin": 0.1, "all methods": {"on_each_member's_sign": {"agree": 8, "disagree": 0}, "on_each_pair's_order": {"agree": 24, "disagree": 1, "too_close_to_tell": 3}}, "HSE06+rVV10 against r²SCAN+rVV10": {"on_each_member's_sign": {"agree": 8, "disagree": 0}, "on_each_pair's_order": {"agree": 26, "disagree": 0, "too_close_to_tell": 2}, "mean_difference": 0.265, "mean_absolute_difference_as_percent_of_the_mean_size": 8.2, "mean_absolute_difference_in_changes_between_members_as_percent_of_their_mean_size": 15.3}, "rev-vdW-DF2 against r²SCAN+rVV10": {"on_each_member's_sign": {"agree": 8, "disagree": 0}, "on_each_pair's_order": {"agree": 26, "disagree": 0, "too_close_to_tell": 2}, "mean_difference": -0.045, "mean_absolute_difference_as_percent_of_the_mean_size": 2.3, "mean_absolute_difference_in_changes_between_members_as_percent_of_their_mean_size": 6.3}, "RPBE against r²SCAN+rVV10": {"on_each_member's_sign": {"agree": 8, "disagree": 0}, "on_each_pair's_order": {"agree": 26, "disagree": 1, "too_close_to_tell": 1}, "mean_difference": -0.876, "mean_absolute_difference_as_percent_of_the_mean_size": 27.3, "mean_absolute_difference_in_changes_between_members_as_percent_of_their_mean_size": 13.8}}}]}